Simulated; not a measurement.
{"title": "Condensation, on hydroxylated monoclinic HfO₂(-111), with 2.3 terminal OH and 2.3 bridging OH per nm²: first SnCl₄ binds at O–H and loses Cl as HCl; then H₂O replaces the grafted group's Cl with OH, releasing HCl (three times); and in this step the grafted group loses OH as H₂O to another O–H", "sort": "condensation", "process": "Steps of this sort occur in a film's cross-linking during atomic layer deposition. These molecules and this surface are one of many combinations that were calculated for comparison, and need not be a working process.", "equation": "O–H* + O–Sn(OH)₃* → (O)₂Sn(OH)₂* + H₂O", "notation": "A star marks what is bound to the surface. The atoms before a grafted atom count the surface's hydrogens that its ligands have taken, and it may be bonded to more.", "surface": "hydroxylated monoclinic HfO₂(-111), with 2.3 terminal OH and 2.3 bridging OH per nm², carrying the product of O–H* + SnCl₄ → O–SnCl₃* + HCl, and then of O–SnCl₃* + H₂O → O–SnCl₂(OH)* + HCl, and then of O–SnCl₂(OH)* + H₂O → O–SnCl(OH)₂* + HCl, and then of O–SnCl(OH)₂* + H₂O → O–Sn(OH)₃* + HCl. Its Sn atom is bonded to two O of the face's own", "molecules": ["SnCl₄, tin tetrachloride", "H₂O, water"], "series": [{"series": "on several surfaces: first SnCl₄ binds at X–H and loses Cl as HCl; then H₂O replaces the grafted group's Cl with OH, releasing HCl (three times); and in this step the grafted group loses OH as H₂O to another X–H", "what_changes": "the surface", "here": "hydroxylated monoclinic HfO₂(-111), with 2.3 terminal OH and 2.3 bridging OH per nm²"}, {"series": "on hydroxylated monoclinic HfO₂(-111), with 2.3 terminal OH and 2.3 bridging OH per nm²: first MCl₄ binds at O–H and loses Cl as HCl; then H₂O replaces the grafted group's Cl with OH, releasing HCl (three times); and in this step the grafted group loses OH as H₂O to another O–H", "what_changes": "the central atom M", "here": "Sn"}], "method": {"slab": "The slab was cut from the bulk crystal, with 3 trilayers, of which the lowest is held. Water was split on it, at places that were sought with the learned potential PET-MAD and ranked in r²SCAN+rVV10. Its back has the same ending, which is held too. The cell has r²SCAN+rVV10's own lattice constants. A terminal OH can lean over to bridge two Hf at almost no change of energy, so an adsorbate can move it. On the like face of ZrO₂ every OH is bridging. For this record DFT relaxed all but the 45 held atoms of the slab's 132 (Hf₃₆SnH₁₄O₈₁), in a periodic cell of 11.87 by 12.09 Å at 114° (1.31 nm²) that is 27.5 Å high. Any DFT that went into making the slab beforehand, as for its lattice constants, was done in our DFT code, another plane-wave PAW code.", "dft": "Plane-wave PAW DFT in VASP 6.6.1, with a cutoff of 500 eV, the Γ point alone, Gaussian smearing of 0.01 eV and a dipole correction. Each gas is one molecule in a box, at the same cutoff. The PAW datasets are VASP's H_GW, Hf_sv_GW, O_GW_new and Sn_d, whose projectors are applied in real space on slabs. Structures were converged on r²SCAN+rVV10's own forces, to 0.03 eV/Å unless a doubt says otherwise, by our optimiser, in which a learned potential only chooses the next point. Each energy is then a single point from a fresh start, with its total moment held at a whole number. Where a closed shell on a slab had orbitals that polarise easily, or a narrow gap, a start with opposed moments was tried too, and a triplet if that won, if the gap was narrow or, in r²SCAN+rVV10, if one atom had filled and empty levels close together. A molecule with a small gap was tried at other total moments. Other methods began from r²SCAN+rVV10's moments, and on a slab kept an open shell's total. The lowest state is given, and that search can miss a lower one. The values in HSE06-D3(BJ), rev-vdW-DF2 and RPBE are such single points on r²SCAN+rVV10's structures, and not those methods' own minima or saddles. RPBE has no dispersion term, so can put a state that dispersion binds, as it does a large adsorbed molecule, far too high. Short launches in RPBE start each run, seed its spins, and print the charges of r²SCAN+rVV10's orbitals, which they then hold still. Their energies and forces, of which VASP can warn, aren't used.", "search": "Paths were searched with the potential PET-MAD (PET-MAD-S 1.6, learned from r²SCAN without spin), with D3(BJ) added. From 24 choices of reacting atoms it relaxed 196 poses with the bonds half made, tried to climb from 33 of them to saddles, and drove the bonds from 20 other starts, and found 23 paths, repeats included. The choices were of these sorts: at an OH bonded to two Hf, with that group's own hydrogen; at an O atom bonded to three Hf, with the proton of a neighbour, an OH bonded to two Hf; with the proton of an OH bonded to two Hf, the Sn keeping the bonds that it has; with the proton of an OH bonded to one Hf, the Sn keeping the bonds that it has. A second learned potential made 185 further searches for saddles. 5 of the lowest paths were then tried in DFT. The record gives one that runs downhill from the gas if there is one, and otherwise the lowest, preferring those without side reactions. Each saddle has a negative curvature in DFT, and was followed down on both sides. A lower path, or another reaction altogether, may exist.", "zero_point_terms": "They are harmonic, from the vibrations of 13 atoms at and around the reacting bonds, with all the others held. Each is for r²SCAN+rVV10's own states, and needn't suit a method whose value is between others. DFT's are from central differences of 0.03 Å, which soften the turning of an X–H, so that a free H₂'s or HF's reads up to about 200i cm⁻¹. "}, "known_errors": ["This sort of step hasn't been checked against measurements. Where 17 of our saddles' energies from the gas were set against experiments, mostly for small molecules on silicon and metals, r²SCAN+rVV10 was off by 0.38 eV on average (70% of their mean size), and too low in 16. On the same structures the error was 0.30 eV (55%) in rev-vdW-DF2, 0.28 eV (51%) in RPBE. These checks, and any counts of repeated searches, are from calculations in our DFT code, another code. On our DFT code's structures for 81 cases, VASP's barriers and energies differed from that code's by a mean 0.016 eV in r²SCAN+rVV10 (1.4% of their mean size), by 0.009 eV or less in HSE06-D3(BJ) and RPBE (under 1%), and by 0.031 eV in rev-vdW-DF2 (3%). In the 38 quickest of 64 cases that were repeated whole, r²SCAN+rVV10's values differed by a median 0.013 eV (1%). But three of those searches ended with another path or site, and had values up to fourfold, or 1.5 eV, apart.", "In 97 random steps of this kind, searched with one potential, a second search with twice the tries found a path more than 0.1 eV lower, or one with no barrier, in 16, where barriers averaged 0.9 eV. Three slower ones hadn't ended, and neither search can find a mechanism that wasn't among its routes.", "In our DFT code, a finer k-mesh moved barriers and reaction energies by under 0.01 eV on average (under 1%), and by 0.17 eV at most.", "Energies are electronic ones, extrapolated to no smearing, with no zero-point, thermal or entropy terms and no spin–orbit coupling. They hold for this slab and coverage, and the slab's size wasn't varied for this case."], "doubts": ["Some of these results are doubtful; see the notes after them."], "reacting_bonds": {"site_and_mechanism": "with the proton of an OH bonded to two Hf, the Sn keeping the bonds that it has", "bonds_to_form": ["H118–O131"], "bonds_to_break": ["O115–H118"], "bonds_free_to_break_or_stay": ["Sn126–O131"]}, "outcome": "One saddle was found on the path. The path's largest rise is from the surface before the step to the products apart.", "values": [{"quantity": "barrier", "definition": "The energy of the saddle less that of the surface before the step.", "eV": {"r²SCAN+rVV10": 1.33, "HSE06-D3(BJ)": 1.32, "rev-vdW-DF2": 1.18, "RPBE": 1.06}, "agreement": "The slab's 3 methods with dispersion span 0.15 eV, or 11% of r²SCAN+rVV10's value.", "zero_point_term_to_add_eV": {"r²SCAN+rVV10": -0.05}}, {"quantity": "reverse barrier", "definition": "The energy of the saddle less that of the path's end.", "eV": {"r²SCAN+rVV10": 0.01, "HSE06-D3(BJ)": 0.02, "rev-vdW-DF2": 0.02, "RPBE": 0.03}, "agreement": "The slab's 3 methods with dispersion span 0.01 eV.", "zero_point_term_to_add_eV": {"r²SCAN+rVV10": -0.07}}, {"quantity": "largest rise", "definition": "Each method's own largest rise from one state to a later one, between the reactants and the products, among the states that it calculated. In r²SCAN+rVV10 it's from the surface before the step to the products apart.", "eV": {"r²SCAN+rVV10": 2.96, "HSE06-D3(BJ)": 2.8, "rev-vdW-DF2": 2.6, "RPBE": 1.89}, "agreement": "The slab's 3 methods with dispersion span 0.36 eV, or 12% of r²SCAN+rVV10's value.", "zero_point_term_to_add_eV": {"r²SCAN+rVV10": -0.09}}, {"quantity": "reaction energy", "definition": "The energy of the products apart less that of the surface before the step. It's negative where the step releases energy. The surface after was relaxed from this path's end, and may not be in its lowest form.", "eV": {"r²SCAN+rVV10": 2.96, "HSE06-D3(BJ)": 2.8, "rev-vdW-DF2": 2.6, "RPBE": 1.89}, "agreement": "The slab's 3 methods with dispersion agree on the sign, and span 0.36 eV, or 12% of r²SCAN+rVV10's value. RPBE, without dispersion, has the same sign as r²SCAN+rVV10.", "zero_point_term_to_add_eV": {"r²SCAN+rVV10": -0.09}}, {"quantity": "reaction energy to the lowest product found", "definition": "The same equation's energy, to the lowest product of a separate search over sites and conformers, which a learned potential proposed and DFT relaxed. No path to that product was calculated. This case's series take this value. Its route or site, before it relaxed: with the Sn set on three O of the face's, in a search over the places beside its anchor. In it O109 is bonded to Hf100, Hf107 and Hf97; O115 is bonded to Sn126, Hf92 and Hf108; Sn126 is bonded to O121, O131, O115 and O129.", "eV": {"r²SCAN+rVV10": 2.19, "HSE06-D3(BJ)": 2.08, "rev-vdW-DF2": 1.88, "RPBE": 1.22}, "agreement": "The slab's 3 methods with dispersion agree on the sign, and span 0.31 eV, or 14% of r²SCAN+rVV10's value. RPBE, without dispersion, has the same sign as r²SCAN+rVV10."}, {"quantity": "reaction energy before anything leaves", "definition": "The energy of the path's end less that of the surface before the step.", "eV": {"r²SCAN+rVV10": 1.32, "HSE06-D3(BJ)": 1.3, "rev-vdW-DF2": 1.16, "RPBE": 1.03}, "agreement": "The slab's 3 methods with dispersion agree on the sign, and span 0.16 eV, or 12% of r²SCAN+rVV10's value. RPBE, without dispersion, has the same sign as r²SCAN+rVV10.", "zero_point_term_to_add_eV": {"r²SCAN+rVV10": 0.02}}, {"quantity": "desorption energy of what leaves", "definition": "The energy of the products apart less that of the path's end. It includes the surface's relaxation afterwards, and no barrier to it was searched for.", "eV": {"r²SCAN+rVV10": 1.64, "HSE06-D3(BJ)": 1.5, "rev-vdW-DF2": 1.44, "RPBE": 0.86}, "agreement": "The slab's 3 methods with dispersion agree on the sign, and span 0.20 eV, or 12% of r²SCAN+rVV10's value. RPBE, without dispersion, has the same sign as r²SCAN+rVV10.", "zero_point_term_to_add_eV": {"r²SCAN+rVV10": -0.11}}], "rate_constants": {"about": "log₁₀ of rates in s⁻¹ over one saddle at one site, by harmonic transition-state theory. Each takes its method's energies, and r²SCAN+rVV10's quantum vibrations of the atoms that the zero-point terms cover, with those under 50 cm⁻¹ raised to that. The spread is that of the methods with dispersion. It isn't the whole error, since tunnelling, other paths, anharmonic motion and the other atoms' entropy are left out. None is given where a barrier is too low for the theory, or from a molecule that the method binds by under 3kT. They haven't been checked against measurements, and aren't rates of growth or etching.", "tables": [{"of": "From the surface before the step over the saddle. The products lie above this saddle, so the whole step can be far slower.", "rates": [{"celsius": 100, "log10_per_second": {"r²SCAN+rVV10": -5.1, "HSE06-D3(BJ)": -4.9, "rev-vdW-DF2": -3.0, "RPBE": -1.4}, "spread_in_decades": 2.1}, {"celsius": 200, "log10_per_second": {"r²SCAN+rVV10": -1.5, "HSE06-D3(BJ)": -1.4, "rev-vdW-DF2": 0.1, "RPBE": 1.4}, "spread_in_decades": 1.6}, {"celsius": 300, "log10_per_second": {"r²SCAN+rVV10": 0.8, "HSE06-D3(BJ)": 1.0, "rev-vdW-DF2": 2.2, "RPBE": 3.2}, "spread_in_decades": 1.4}, {"celsius": 400, "log10_per_second": {"r²SCAN+rVV10": 2.5, "HSE06-D3(BJ)": 2.6, "rev-vdW-DF2": 3.6, "RPBE": 4.5}, "spread_in_decades": 1.1}]}]}, "notes": ["HSE06-D3(BJ)'s exact exchange is on VASP's coarser grid (PRECFOCK = Fast). "], "states": {"about": "All of these are r²SCAN+rVV10's, unless a key names another method. An atom's number is its place in the cell, and a bonded neighbour is any atom within about 1.3 times the sum of the covalent radii, which at a saddle can be a mere contact. Energies count from the surface before the step, with any arriving gas far away. An imaginary wavenumber is from DFT's curvature along a direction that the optimiser's model gave, so its size is roughly a lower limit. Stiff vibrations are the harmonic ones above 1300 cm⁻¹, of the atoms around the reacting bonds alone. A slab's gap and edges are those of the whole thin slab at its k-points, surface states and underside included, so they aren't the material's own. Where a molecule has no bound empty level, its LUMO is a state of its box. The dipole is the whole cell's, and is positive where its positive end is on top. Bader's charges are from VASP's smooth valence density, in basins that critic2 found, and in tests lay up to 0.23 e from those of our DFT code (about 6% of Si's, and 10% of H's). ", "in_order": [{"state": "the surface before the step", "is": "a minimum", "energy_eV": 0.0, "lengths_Å": {"H118–O131": 4.39, "O115–H118": 0.98, "Sn126–O131": 1.96}, "stiff_vibrations_per_cm": [3413, 3763, 3802, 3814], "bonded_neighbours_Å": {"O115": "H118 0.98, Hf108 2.14, Hf92 2.18", "H118": "O115 0.98", "Sn126": "O121 1.95, O131 1.96, O129 2.03, O127 2.07, O109 2.09", "O131": "H132 0.96, Sn126 1.96"}, "bader_charges_e": {"O115": -1.35, "H118": 0.68, "Sn126": 2.48, "O131": -1.23}, "gap_eV": {"r²SCAN+rVV10": 4.45, "HSE06-D3(BJ)": 5.48}, "band_edges_from_the_vacuum_eV": {"r²SCAN+rVV10": {"highest_filled": -6.76, "lowest_empty": -2.31}, "HSE06-D3(BJ)": {"highest_filled": -7.51, "lowest_empty": -2.03}}, "dipole_e_Å": 0.2}, {"state": "the path's start", "is": "a minimum", "energy_eV": 0.0, "lengths_Å": {"H118–O131": 3.7, "O115–H118": 0.98, "Sn126–O131": 2.03}, "other_bonds_since_the_reactants": "Hf100–O131 formed, and Hf100–O129 parted"}, {"state": "the saddle", "is": "a saddle", "energy_eV": 1.33, "lengths_Å": {"H118–O131": 1.11, "O115–H118": 1.38, "Sn126–O131": 2.19}, "angles_deg": {"O115–H118–O131": 167, "Sn126–O131–H118": 118}, "imaginary_wavenumber_per_cm": 247, "stiff_vibrations_per_cm": [1313, 1737, 3507, 3761, 3773], "bonded_neighbours_Å": {"O115": "Hf108 2.06, Hf92 2.07", "H118": "O131 1.11", "Sn126": "O121 1.93, O129 1.94, O109 2.02, O127 2.10, O131 2.19", "O131": "H132 0.98, H118 1.11, Sn126 2.19"}, "bader_charges_e": {"O115": -1.29, "H118": 0.66, "Sn126": 2.44, "O131": -1.32}, "gap_eV": {"r²SCAN+rVV10": 4.3, "HSE06-D3(BJ)": 5.34}, "dipole_e_Å": 0.14, "other_bonds_since_the_reactants": "Hf100–O129 parted"}, {"state": "the path's end", "is": "a minimum", "energy_eV": 1.32, "lengths_Å": {"H118–O131": 1.03, "O115–H118": 1.6, "Sn126–O131": 2.23}, "stiff_vibrations_per_cm": [1652, 2608, 3256, 3758, 3772], "bonded_neighbours_Å": {"O115": "Hf108 2.03, Hf92 2.04", "H118": "O131 1.03", "Sn126": "O121 1.93, O129 1.94, O109 2.01, O127 2.09, O131 2.23", "O131": "H132 0.99, H118 1.03, Sn126 2.23"}, "bader_charges_e": {"O115": -1.28, "H118": 0.69, "Sn126": 2.44, "O131": -1.34}, "gap_eV": {"r²SCAN+rVV10": 4.2, "HSE06-D3(BJ)": 5.24}, "dipole_e_Å": 0.17, "other_bonds_since_the_reactants": "Hf100–O129 parted"}, {"state": "the surface after the step", "is": "a minimum", "stiff_vibrations_per_cm": [3669, 3764], "bonded_neighbours_Å": {"O115": "Hf92 1.98, Hf108 1.98", "Sn126": "O121 1.91, O129 1.94, O109 1.98, O127 2.01"}, "bader_charges_e": {"O115": -1.22, "Sn126": 2.35}, "gap_eV": {"r²SCAN+rVV10": 3.17, "HSE06-D3(BJ)": 4.22}, "band_edges_from_the_vacuum_eV": {"r²SCAN+rVV10": {"highest_filled": -6.41, "lowest_empty": -3.23}, "HSE06-D3(BJ)": {"highest_filled": -7.12, "lowest_empty": -2.9}}, "dipole_e_Å": 0.37, "other_bonds_since_the_reactants": "Hf100–O129 parted"}, {"state": "the leaving gas", "is": "a molecule of H₂O", "lengths_Å": {"H118–O131": 0.96}, "stiff_vibrations_per_cm": [1634, 3779, 3882], "bonded_neighbours_Å": {"H118": "O131 0.96", "O131": "H118 0.96, H132 0.96"}, "bader_charges_e": {"H118": 0.62, "O131": -1.24}, "homo_lumo_gap_eV": {"r²SCAN+rVV10": 7.2, "HSE06-D3(BJ)": 7.96}}]}, "structures": {"about": "Positions in Å of the reacting groups and the atoms that hold them, with the vacuum along +z. The slab is periodic in its plane, so two bonded atoms may be printed a cell apart. The minima and saddles are r²SCAN+rVV10's.", "the path's start": "Hf92 7.73 5.35 14.50; Hf100 10.77 6.80 14.90; Hf108 4.99 7.16 15.03; O109 10.37 8.91 15.41; O115 6.69 6.40 16.10; H118 7.20 7.13 16.52; O121 8.10 8.84 16.77; Sn126 9.93 8.84 17.46; O127 10.60 10.79 17.21; O129 10.12 8.69 19.41; O131 10.85 7.07 17.11; H132 10.98 6.42 17.81", "the saddle": "Hf92 7.70 5.40 14.53; Hf100 10.81 6.80 14.76; Hf108 5.07 7.13 15.10; O109 10.36 8.68 15.67; O115 6.75 6.44 16.04; H118 7.71 6.85 16.95; O121 7.97 9.60 16.73; Sn126 9.60 8.94 17.53; O127 10.62 10.76 17.25; O129 10.37 8.61 19.28; O131 8.62 6.98 17.58; H132 9.15 6.23 17.25", "the path's end": "Hf92 7.68 5.41 14.55; Hf100 10.82 6.80 14.76; Hf108 5.07 7.13 15.10; O109 10.38 8.68 15.67; O115 6.73 6.42 16.03; H118 7.83 6.88 17.10; O121 7.98 9.52 16.76; Sn126 9.65 8.95 17.53; O127 10.63 10.77 17.25; O129 10.42 8.61 19.28; O131 8.73 6.92 17.61; H132 9.20 6.19 17.13"}, "notes_on_the_results": {"doubts": ["Another proposed path, which might be lower, came to nothing in DFT. It reacted in another way first.", "This path's product lies 0.8 eV above the lowest that was found in r²SCAN+rVV10, so the rise to it is this path's alone, and the step's may be far lower."]}, "run_times": ["search for the lowest product with the learned potential PET-MAD and D3(BJ), 5 runs (131 to 134 atoms): 303 to 665 s each on 16 vCPUs (AMD EPYC, Intel Xeon).", "first guesses at the step's saddles with the learned potential PET-MAD and D3(BJ), 5 runs (131 to 134 atoms): 466 to 869 s each on 16 vCPUs (AMD EPYC).", "relaxations with a learned potential, and not DFT, 5 runs (129 to 132 atoms): 12 to 57 s each on one shared H100.", "checks of the proposed structures with the learned potential PET-MAD and D3(BJ), 6 runs (131 to 134 atoms): 38 to 163 s each on 8 vCPUs (AMD EPYC).", "r²SCAN+rVV10 relaxation in VASP, with the learned potential PET-MAD choosing the steps (126 atoms): 1,140 s on 16 vCPUs (Intel Xeon).", "r²SCAN+rVV10 single point in VASP, after a rough start in RPBE, 29 runs (126 to 132 atoms): 312 to 649 s each on 32 vCPUs (AMD EPYC, Intel Xeon).", "r²SCAN+rVV10 relaxation of a molecule in VASP, with the learned potential PET-MAD choosing the steps, 3 runs (3 to 5 atoms): 64 to 235 s each on 8 vCPUs (AMD EPYC, Intel Xeon).", "r²SCAN+rVV10 single point of a molecule in VASP, after a rough start in RPBE, 3 runs (3 to 5 atoms): 80 to 121 s each on 8 vCPUs (Intel Xeon).", "r²SCAN+rVV10 relaxation in VASP, with the learned potential PET-MAD choosing the steps, 25 runs (129 to 132 atoms): 503 to 1,607 s each on 32 vCPUs (AMD EPYC, Intel Xeon).", "relaxations with the learned potential PET-MAD and D3(BJ), 5 runs (129 to 132 atoms): 54 to 247 s each on 16 vCPUs (AMD EPYC, Intel Xeon).", "search for the step's paths with the learned potential PET-MAD and D3(BJ) (132 atoms): 6,300 s on 16 vCPUs (AMD EPYC).", "searches for saddles and their ends with a learned potential, and not DFT, 3 runs (132 atoms): 19 to 219 s each on one shared H100.", "turning groups about their bonds, with no energies: 3 s on 4 vCPUs (AMD EPYC).", "r²SCAN+rVV10 search for saddles and their ends in VASP, with the learned potential PET-MAD choosing the steps (132 atoms): 34,906 s on 32 vCPUs (AMD EPYC).", "rev-vdW-DF2 single point in VASP, after a rough start in RPBE, 5 runs (129 to 132 atoms): 372 to 691 s each on 16 vCPUs (Intel Xeon).", "RPBE single point in VASP, after a rough start in RPBE, 5 runs (129 to 132 atoms): 354 to 618 s each on 16 vCPUs (Intel Xeon).", "HSE06-D3(BJ) single point in VASP, after a rough start in RPBE, 5 runs (129 to 132 atoms): 876 to 2,553 s each on 32 vCPUs (AMD EPYC, Intel Xeon).", "rev-vdW-DF2 single point of a molecule in VASP, after a rough start in RPBE (3 atoms): 30 s on 8 vCPUs (Intel Xeon).", "RPBE single point of a molecule in VASP, after a rough start in RPBE (3 atoms): 14 s on 8 vCPUs (Intel Xeon).", "HSE06-D3(BJ) single point of a molecule in VASP, after a rough start in RPBE (3 atoms): 24 s on 8 vCPUs (AMD EPYC).", "r²SCAN+rVV10 force constants by finite differences in VASP, 4 runs (129 to 132 atoms): 8,462 to 10,830 s each on 32 vCPUs (AMD EPYC, Intel Xeon).", "r²SCAN+rVV10 force constants by finite differences in VASP (3 atoms): 375 s on 8 vCPUs (Intel Xeon)."]}